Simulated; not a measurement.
{"formula": "MgMnPtO6", "space_group": "P-31c", "property": "plasma frequency and Fermi velocity", "method": {"name": "r²SCAN", "program": "The DFT code and BoltzTraP2 26.3.1", "known_error": "In our tests on 28 metals, its plasma frequencies missed the measured ones by 13% in the median and were mostly too high, most of all in the magnets Fe and FeSn, at 1.7 and 2.6 times the measured."}, "notes": ["BoltzTraP2 interpolated the bands from 988 irreducible k-points. The sums over the Fermi surface are at 300 K, without spin–orbit coupling. The plasma frequency is Drude's, unscreened. All electrons are taken to have one mean free path λ, which isn't calculated. Correlations that make electrons heavier are left out.", "These are the figures of the magnetic order that is given, and can change much with that order.", "The remaining notes are on the crystal's structure and ground state.", "Without a U, r²SCAN can turn an insulating oxide or halide with moments into a metal.", "r²SCAN can give a metal moments that are too large, or that the real one lacks, and can choose the wrong order."], "values": {"plasma_frequency_eV": 1.95, "rms_fermi_velocity_1e5_m_per_s": 1.87, "resistivity_times_mean_free_path_1e-16_ohm_m2": 26.0, "lowest_plasma_frequency_eV": 1.45, "highest_plasma_frequency_eV": 2.69, "resistivity_times_mean_free_path_along_best_axis_1e-16_ohm_m2": 14.6, "resistivity_times_mean_free_path_along_worst_axis_1e-16_ohm_m2": 42.6, "spin_polarisation_of_current_percent": 100}, "structure": {"cell": {"a": 4.951, "c": 8.279}, "sites": [["Mg", "2c", "1/3", "2/3", 0.25], ["Mn", "2b", 0, 0, 0], ["Pt", "2d", "2/3", "1/3", 0.25], ["O", "12i", 0.0033, 0.3274, 0.6205]], "relaxed_in": "r²SCAN", "starting_structure": "a calculated one from the Alexandria database"}, "ground_state": {"method": "r²SCAN", "program": "dft", "energy_above_hull_meV_per_atom": 210, "magnetic_order": "ferrimagnetic"}, "notes_on_the_results": {"notes": ["The plasma frequency is 1.45 eV in the ab plane and 2.69 along c, with a root mean square of 1.95.", "The resistivity times λ is 42.6 × 10⁻¹⁶ Ω m² in the ab plane and 14.6 along c, with a harmonic mean of 26.0.", "The mean plasma frequency is 1.95 eV for the majority spin and 0.00 eV for the minority spin, which add in squares. In these sums the two spins have 0.41 and 0.00 states per eV and atom. With one relaxation time, the current's spin polarisation is 100%, in favour of the majority spin."]}, "run_times": {"this_property": ["r²SCAN single point with band energies, 8 runs (18 atoms, 768 k-points, spin-polarised): from 30 s (bands at 72 k-points) to 55 s (bands at 320 k-points) on 16 vCPUs (AMD EPYC), summing to 6.2 min.", "BoltzTraP2, band interpolation and Boltzmann transport, 4 runs (18 atoms, 11 bands): from 6 s (72 irreducible k-points) to 11 s (988 irreducible k-points) on 4 vCPUs (AMD EPYC), summing to 30 s.", "Together these used 1.7 vCPU-hours."]}}